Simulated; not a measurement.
{"formula": "Bi12SnO20", "space_group": "I23", "property": "point defect", "of": {"defect": "Zr on Bi's site"}, "method": {"name": "HSE06 supercell at one k-point, with the atoms held where r²SCAN left them after a search in PBEsol, and corrected for its size", "program": "VASP 6.6.1, with our DFT code for the band gap and the permittivities, and pydefect 0.10.1 for the correction", "known_error": "Twenty donors' levels were 0.13 eV from measured ones on average, but the eight deeper than 0.1 eV were 0.3 off and the worst 1.2."}, "notes": ["Charges from +1 to −1 were calculated, in a supercell of 66 atoms whose images lie 10.3 Å apart. There, at one mean-value k-point, away from Γ, VASP relaxed ten defect structures with PBEsol, and then, with r²SCAN, the best at each charge that the defect held. A relaxation stops, often at its first step in the second functional, once it is predicted to gain under 4 meV more in the first or 8 meV in the second, and that gain is counted. One that runs out of steps may have up to 50 meV left. The size correction (after Kumagai and Oba) uses a static permittivity of 39.", "Where Zr has a partly filled d or f shell, its levels are less sure, since its structures and spins are r²SCAN's, and a hybrid too can misplace such a shell.", "In such a compound of Bi, HSE06's gap may be too wide as well as too narrow, and the levels' depths err with it.", "The remaining notes are on the crystal's structure and ground state.", "With spin–orbit coupling a gap in r²SCAN is usually too narrow, so it needn't be nearer the real one than the gap without."], "caution": "Some of these results are doubtful; see the notes after them.", "structure": {"cell": {"a": 10.26}, "sites": [["Bi", "24f", 0.0153, 0.1767, 0.3198], ["Sn", "2a", 0, 0, 0], ["O", "8c", 0.1888, 0.1888, 0.1888], ["O", "8c", 0.3894, 0.3894, 0.3894], ["O", "24f", 0.0119, 0.3661, 0.7455]], "relaxed_in": "r²SCAN", "starting_structure": "a calculated one from the Materials Cloud three-dimensional crystals database, as copied in the data set Massive Atomic Diversity"}, "values": {"host_band_gap_eV": 3.52, "stable_charges": [1, -1], "transition_levels": [{"charges": "+1/-1", "above_valence_band_eV": 2.75, "below_conduction_band_eV": 0.76}]}, "ground_state": {"method": "r²SCAN", "program": "our DFT code", "energy_above_hull_meV_per_atom": 16, "magnetic_order": "none"}, "notes_on_the_results": {"notes": ["VASP then ran HSE06 on four of the defect's structures and on the perfect cell, with the atoms held. Those are the states that were stable in r²SCAN or might become so, and the hybrid hasn't tested any other charge. The valence-band top is the perfect cell's highest level, moved by r²SCAN's step from its k-point to the true top, and the gap of 3.5 eV is HSE06's by our DFT code. These values leave out spin–orbit coupling, which narrows the ground state's gap by 0.28 eV.", "As the Fermi level rises through the gap, the defect's charge goes from +1 to −1. (+1/−1) lies 2.75 eV above the valence-band top and 0.76 eV below the conduction-band bottom. It takes more than one electron at once (negative U), and there the charge 0 lies 0.48 eV higher.", "Counting from the valence-band top, the study from r²SCAN's energies, in the same gap, has (+1/−1) at 2.63 eV.", "At a charge of +1, it has 5 O at 1.91 to 2.21 Å, where Bi had 3 O at 2.07 to 2.23 Å. At a charge of −1, it has 5 O at 1.93 to 2.24 Å, where Bi had 3 O at 2.07 to 2.23 Å, and lies 0.3 Å off the site, and one O atom has moved 1.8 Å off its site.", "Places off the site weren't searched at a charge of +1, and so small an ion may lie lower at one. Only the nearest neighbours are listed, so longer bonds may be left out.", "The remaining notes are on the crystal's structure and ground state.", "The ground state's band edges weren't searched for again with spin–orbit coupling, so its gap with that may be too wide.", "Without spin–orbit coupling, a wide gap in r²SCAN of an oxide of Bi is typically within about 10% of the measured edge of absorption."]}, "run_times": {"this_property": ["Our DFT code, r²SCAN single point (33 atoms, 5×5×5 k-mesh): 16 s on 16 vCPUs (AMD EPYC).", "Our DFT code, HSE06 single point with band energies (33 atoms, 3×3×3 k-mesh, bands at 1 k-point): 96 s on 16 vCPUs (AMD EPYC).", "Our DFT code, r²SCAN single point with band energies (33 atoms, 32 k-points, bands at 4 k-points): 24 s on 4 vCPUs (AMD EPYC).", "Our DFT code, r²SCAN DFPT Γ-point phonons, permittivity and Born charges with their ground state (33 atoms, 3×3×3 k-mesh, further k-points of its own for the field's response): 2.4 min on 16 vCPUs (AMD EPYC).", "pydefect, finite-size charge corrections, 18 runs: 2 to 4 s each on 4 vCPUs, summing to 46 s.", "Its runs, timed or not, include those on the perfect crystal, and the semilocal search for the defect's structures."]}}